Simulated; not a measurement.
{"formula": "Ca3Ni4As4", "space_group": "Pmmm", "property": "orbital make-up of the electronic states", "method": {"name": "r²SCAN, with Löwdin's projections of the states", "program": "our DFT code", "known_error": "In our tests on 61 crystals, our DFT code and VASP agreed within 0.05 eV on a centre and 1 point on a share nine times in ten, but another choice of orbitals often changes a share by 10 to 60% of itself, and typically moves a centre by 0.1 eV, or by 0.3 for an early metal's d and 0.7 for a metal's p."}, "notes": ["Our DFT code projects the states on free atoms' orbitals, made orthogonal by Löwdin's method, and our own script averages over energy, so counts and shares are approximate.", "A shell's centre is the mean energy of the middle 80% of its filled states, over all its element's atoms, and its marks are the means around their 10% and 90% points. Its count includes its share of the bonds, so a formally empty shell has one too.", "Energies are from the Fermi level, and states are counted down to −12 eV, or −17 for As 4s and As 4p. A shell may have gaps between its marks, so its centre is a mean and needn't be a level. Weight in a distant band can pull a mark far out, and the centre too.", "Densities of states are of both spins, and are converged to about 5%, except beside narrow peaks and in dips. Those at the Fermi level are averaged over about 0.1 eV, so beside a steep edge they take in its tail.", "The rest of the states lies in shells that aren't named, such as most elements' outer s, or in no orbital, as between the atoms. Most metals' empty p shells aren't projected on, so their neighbours' counts and shares take in part of that weight.", "The empty d shell of Ca is projected on for the shares, and not for the counts.", "The d shell of Ca is wide enough to take in part of the neighbours' states, so its weight at the Fermi level can be too high."], "caution": "The crystal's structure or ground state is in some doubt; see the notes after the results.", "values": {"filled_shells": {"Ni 3d": {"electrons_per_atom": 9.0, "centre_eV": -1.8, "lower_mark_eV": -3.4, "upper_mark_eV": -0.8}, "As 4s": {"electrons_per_atom": 1.7, "centre_eV": -11.61, "lower_mark_eV": -12.9, "upper_mark_eV": -7.6}, "As 4p": {"electrons_per_atom": 4.2, "centre_eV": -3.69, "lower_mark_eV": -5.8, "upper_mark_eV": -0.9}}, "states_at_the_fermi_level_per_eV_per_atom": 0.5, "mean_states_per_eV_per_atom_in_ranges_from_the_fermi_level": {"−1.5 to 0 eV": 0.97, "−0.3 to 0 eV": 0.48, "0 to 0.3 eV": 0.35, "0 to 1.5 eV": 0.34}, "shares_at_the_fermi_level_percent": {"Ni 3d": 58, "As 4p": 23, "Ca 3d": 11, "As 4s": 1, "the rest": 6}, "states_at_the_fermi_level_per_eV_per_atom_of_its_element": {"Ca 3d": 0.2, "Ni 3d": 0.79, "As 4s": 0.017, "As 4p": 0.32}}, "structure": {"cell": {"a": 4.003, "b": 4.003, "c": 12.101}, "sites": [["Ca", "1a", 0, 0, 0], ["Ca", "2r", 0, 0.5, 0.2983], ["Ni", "1c", 0, 0, 0.5], ["Ni", "1h", 0.5, 0.5, 0.5], ["Ni", "2s", 0.5, 0, 0.1921], ["As", "2s", 0.5, 0, 0.3821], ["As", "2t", 0.5, 0.5, 0.108]], "relaxed_in": "r²SCAN", "starting_structure": "a calculated one from the Open Quantum Materials Database"}, "ground_state": {"method": "r²SCAN", "program": "our DFT code", "energy_above_hull_meV_per_atom": 34, "magnetic_order": "antiferromagnetic", "kind_of_order_is_decided_in_this_method": false}, "notes_on_the_results": {"notes": ["Within 1.5 eV of the Fermi level the density of states, per eV and atom and averaged over about 0.1 eV, is highest (2.01) at the lower end of that range. Within 1.5 eV of the Fermi level it is lowest (0.25) at +0.30 eV.", "The remaining notes are on the crystal's structure and ground state.", "Another structure of this formula, one from OQMD in space group Immm, lies 33 meV per atom below the crystal.", "The magnetic order is undecided, since the lowest states are too close to rank with confidence. DFT often gives a metal weak moments that the real one lacks, so this one's may not be real."]}, "run_times": {"this_property": ["Our DFT code, r²SCAN single point with density of states, 2 runs (22 atoms, 243 k-points, 768-point k-mesh for the density of states, spin-polarised): 2.5 to 2.9 min each on 16 vCPUs.", "Of these, the runs added for the analysis of the shells (methods run: r²SCAN) used 46 vCPU-minutes.", "Of these, the runs added for the analysis of the Fermi level (methods run: r²SCAN) used 41 vCPU-minutes.", "A calculation may also rest on runs that weren't added for it."]}}